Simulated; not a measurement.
{"material": "amorphous HfAl₂O₅", "nominal_atomic_percent": {"Al": 25.0, "Hf": 12.5, "O": 62.5}, "how_its_cells_were_made": "The learned potential PET-MAD-S 1.6 cooled 6 melts of about 96 atoms (starting temperature 4200 to 4500 K) at 92 to 98 K/ps, with its pressure corrected to DFT's, to 45% of their starting temperature, and then to 300 K in a few ps. VASP, in r²SCAN+rVV10 without spin, then relaxed each glass's atoms and volume at 0 K. Springs kept the hot anions from pairing. So fast a quench leaves more disorder than a real glass has, and the composition may really crystallise or unmix.", "cell": "Number 5 of 6. One cell's values scatter about the glass's.", "atoms_in_the_cell": {"Al": 24, "Hf": 12, "O": 60}, "structure": {"method": "A learned potential's quench, last relaxed in r²SCAN+rVV10 by our DFT code.", "cubic_cell_side_angstrom": 10.42, "positions_angstrom": {"Al": [[7.12, 8.49, 8.3], [0.45, 7.17, 9.99], [4.38, 2.52, 6.36], [2.54, 0.62, 2.03], [8.85, 0.79, 9.4], [0.65, 9.76, 0.2], [6.4, 5.49, 9.22], [3.84, 2.59, 0.48], [8.9, 0.08, 4.25], [1.9, 7.77, 6.71], [7.37, 10.1, 1.46], [5.0, 0.87, 8.8], [9.1, 3.59, 4.97], [7.0, 2.51, 0.0], [1.83, 10.22, 4.8], [8.86, 6.2, 7.49], [0.84, 4.99, 7.56], [9.65, 9.7, 7.31], [3.61, 6.27, 8.72], [0.27, 5.26, 2.51], [3.66, 7.87, 4.07], [0.01, 8.14, 4.75], [3.06, 8.79, 9.53], [8.87, 3.6, 7.97]], "Hf": [[1.39, 4.11, 10.37], [9.05, 7.77, 2.31], [2.04, 4.71, 4.88], [5.64, 4.76, 5.0], [9.75, 1.9, 2.08], [7.13, 4.62, 2.13], [5.39, 8.04, 0.85], [7.02, 1.41, 6.12], [3.89, 5.59, 2.22], [6.82, 8.44, 5.43], [5.03, 0.31, 3.57], [1.6, 1.92, 7.79]], "O": [[0.04, 3.69, 1.42], [0.21, 9.83, 4.28], [8.59, 10.32, 6.06], [2.3, 2.29, 9.93], [5.05, 8.86, 4.42], [0.07, 4.32, 4.13], [6.45, 1.03, 7.87], [4.96, 5.34, 8.29], [6.49, 7.32, 9.49], [5.83, 6.26, 1.6], [3.15, 7.81, 7.88], [5.27, 4.3, 3.03], [3.4, 4.29, 0.7], [2.06, 4.95, 2.86], [3.76, 6.09, 4.39], [8.64, 8.31, 4.28], [3.95, 1.65, 1.98], [5.65, 9.9, 1.83], [10.16, 8.34, 0.75], [5.99, 3.3, 6.37], [6.03, 9.06, 7.08], [6.99, 0.14, 4.31], [8.59, 2.68, 6.47], [0.29, 7.01, 3.43], [7.56, 4.24, 4.22], [8.32, 2.49, 9.2], [3.81, 7.66, 2.32], [3.73, 1.74, 7.8], [2.29, 8.43, 5.1], [2.32, 9.91, 0.71], [6.33, 6.55, 5.24], [7.73, 2.72, 1.69], [1.87, 0.74, 6.22], [1.6, 6.09, 6.29], [2.14, 5.29, 8.81], [7.83, 5.05, 8.3], [1.13, 1.39, 2.58], [8.55, 9.51, 8.73], [9.16, 1.91, 4.06], [10.24, 6.41, 8.55], [3.73, 3.72, 5.29], [6.65, 4.32, 0.12], [5.27, 2.13, 10.03], [0.2, 3.61, 8.7], [0.88, 5.96, 0.76], [8.81, 10.3, 2.44], [7.43, 8.33, 1.3], [10.08, 0.77, 0.3], [4.99, 1.27, 5.31], [1.52, 3.52, 6.59], [0.23, 8.42, 6.55], [3.04, 10.23, 3.53], [8.09, 7.64, 7.03], [9.63, 4.89, 6.6], [8.81, 5.8, 2.11], [4.52, 9.76, 9.53], [10.36, 0.71, 8.15], [3.73, 7.24, 10.24], [1.26, 8.66, 9.29], [7.4, 0.67, 0.07]]}}, "density": {"method": "The volume that VASP's r²SCAN+rVV10 gave after the learned potential's quench.", "known_error": "It was 4% from the measured density (root mean square) in 45 oxide glasses and dense films.", "g_per_cm3": 5.5}, "thermal_conductivity": {"method": "Calculated by the harmonic theory of Allen and Feldman, in r²SCAN+rVV10 without spin, by our plane-wave PAW DFT code. That relaxed the cell's atoms again at its volume, to 0.003 eV/Å, and found its force constants by perturbation theory, at 500 eV and Γ. They were interpolated to 4×4×4 wavevectors, with the long-ranged forces of the Born charges. A mode's diffusivity sums its couplings to the others by the heat flux, and we gave that sum's delta function a Gaussian's standard deviation of 1.4 meV, which is four spacings of the lower half of the modes. The modes have Bose–Einstein statistics, and the structure is frozen at every temperature. Anharmonicity, the long free paths of sound waves, any electrons' heat and a film's interfaces are left out.", "known_error": "It usually reads low, and it failed its check on films. For about 55 bulk oxide glasses at room temperature, it gave a median 0.8 of the measured value, and 0.65 to 1.1 for eight in ten. About a quarter of those were measured as diffusivities, which we multiplied by our own heat capacities. For 19 oxide and nitride films the median was 0.8 too, but that range was 0.5 to 1.6, and it predicted the changes between one laboratory's films no better than assuming none. In–Zn and In–Ga–Zn oxides read 0.45 to 0.75, and no oxide of Hf or Zr could be checked. Other temperatures are nearly unchecked, and the cold values can be much lower still, as Si₃N₄'s was at 100 K.", "at_300_k_w_per_m_k": 0.952, "along_x_y_and_z_at_300_k_w_per_m_k": [0.954, 1.02, 0.887], "by_temperature_w_per_m_k": {"100 K": 0.394, "150 K": 0.593, "200 K": 0.749, "250 K": 0.866, "300 K": 0.952, "400 K": 1.07, "500 K": 1.13, "600 K": 1.17}}, "dielectric_response": {"method": "Perturbation theory in r²SCAN+rVV10 by our DFT code, on a shifted 2×2×2 mesh, with the ions' part from the harmonic modes at Γ. One soft mode can dominate that part in a cell.", "known_error": "These weren't themselves checked against measurements. In 356 oxide cells both constants were a median 2% above those of a method in VASP, whose static constant erred by about 25% against measured oxides. That one was 1.6 to 1.8 times too high for five of nine films with much La or Zr, and only 0.4 to 0.6 of the four highest measured constants, those of Nb₂O₅, SrTa₂O₆, LaLuO₃ and a bismuth borate.", "electronic_dielectric_constant": 3.31, "static_dielectric_constant": 11.0, "mean_born_charges_e": {"Al": 2.84, "Hf": 4.64, "O": -2.06}}, "run_times": ["r²SCAN+rVV10 relaxation, perturbation theory with a field and Allen–Feldman sums in our DFT code (96 atoms): 418 s on 16 vCPUs (AMD EPYC)."]}